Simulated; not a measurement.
{"formula": "CsFeInCl6", "space_group": "C2", "property": "refractive index and optical absorption", "method": {"name": "r²SCAN+U+rVV10 by independent particles, moved to HSE06's gap, without excitons, local fields, phonons or spin–orbit coupling", "program": "dft", "known_error": "We have no test on magnets, and in our tests on 54 other crystals with direct gaps over 1.2 eV, it missed the refractive index measured below the gap by 3% on average."}, "notes": ["In a magnet one shift for all transitions is crude, and those within an ion's own shell, which colour many such crystals, are missing.", "Spin–orbit coupling, which is left out, may change the gap and this spectrum.", "The onsets share the error of HSE06's gap. In our tests on 44 magnetic insulators of 3d metals, HSE06 missed the measured gap, mostly an edge of absorption, by 0.7 eV on average, and was usually too wide.", "Coordinates of k are in the reciprocal axes of the conventional cell.", "The remaining notes are on the crystal's structure and ground state.", "The crystal's structure is within 0.1 Å of space group P312.", "In our tests on five chlorides and bromides, the gap in r²SCAN with a U was up to 1.5 eV too narrow.", "r²SCAN+U+rVV10 can choose the wrong magnetic order, or give one to a crystal that really has none.", "With a U, an order of the d orbitals can distort a crystal far more than it really does."], "caution": "Some of these results are doubtful; see the notes after them.", "structure": {"cell": {"a": 6.496, "b": 11.216, "c": 7.772, "beta": 90.31}, "sites": [["Cs", "2a", 0, 0, 0], ["Fe", "2b", 0, 0.6681, 0.5], ["In", "2b", 0, 0.3323, 0.5], ["Cl", "4c", 0.1322, 0.5027, 0.6834], ["Cl", "4c", 0.1803, 0.8156, 0.6832], ["Cl", "4c", 0.1881, 0.1847, 0.6872]], "relaxed_in": "r²SCAN+U+rVV10 (U = 2.5 eV on Fe)", "starting_structure": "a calculated one from the Alexandria database"}, "values": {"refractive_index_at_long_wavelengths": 1.7, "electronic_permittivity": 2.9, "refractive_index_at_589_nm": 1.73, "refractive_index_at_589_nm_by_polarisation": {"at 16° from c": 1.72, "along b": 1.73, "at 17° from a": 1.74}, "birefringence_at_long_wavelengths": 0.013, "birefringence_at_589_nm": 0.017, "abbe_number": 33, "onset_of_direct_absorption_at_1_per_μm_eV": 3.57, "onset_above_band_gap_eV": 0.03, "onset_of_direct_absorption_at_10_per_μm_eV": 5.3, "direct_absorption_at_589_nm_per_μm": 0, "efficiency_of_an_ideal_solar_cell_0.5_μm_thick_by_direct_absorption_percent": 0.5}, "ground_state": {"method": "r²SCAN+U+rVV10", "program": "dft", "energy_above_hull_meV_per_atom": 31, "magnetic_order": "ferromagnetic", "kind_of_order_is_decided_in_this_method": false}, "notes_on_the_results": {"notes": ["Every transition is moved up by 0.53 eV, which makes the least direct gap 3.55 eV, as in HSE06. That is also its band gap, to within 0.02 eV.", "The transition across r²SCAN+U+rVV10's least direct gap, at a point near k = (0.5, 0, −0.28), is weak: its Kane energy 2|p|²/m is 0.04 eV, as a mean over polarisations. No transition at that point up to 3.0 eV higher has a mean Kane energy of 1 eV.", "Some polarisation reaches 1 per μm at 3.55 eV, but from 4.51 to 4.96 eV none does, and only at 5.03 eV do they all. The first polarisation lies nearly perpendicular to the bc plane and the last at 29° from c, 58° apart. In between, the strongest absorption falls back to 0.06 per μm, at 4.00 eV.", "Up to 11 eV, the mean ε₂, smoothed by 0.1 eV, has peaks of 0.12 at 4.4 eV, 1.4 at 6.7 eV, 3.0 at 8.0 eV and 3.9 at 9.4 eV.", "A weaker band lies below the main absorption, and the onset at 1 per μm may be either's.", "The remaining notes are on the crystal's structure and ground state.", "The crystal's relaxation began in space group P312 with 9 atoms in the primitive cell, and didn't keep that symmetry.", "The magnetic order is undecided, since the lowest states are too close to rank with confidence.", "The gap depends on the order: in r²SCAN+U+rVV10 and on the same k-points, another state, with opposed spins and no net moment, has a gap that is 0.07 eV wider."]}, "run_times": {"this_property": ["HSE06 single point with band energies (9 atoms, 3×3×3 k-mesh, bands at 8 k-points, spin-polarised): 78 s on 16 vCPUs (Intel Xeon).", "r²SCAN+U+rVV10 single point with independent-particle optics (9 atoms, 180 k-points, 97 bands, k·p interpolation between the k-points, spin-polarised): 2.1 min on 16 vCPUs (Intel Xeon).", "r²SCAN+U+rVV10 single point with independent-particle optics (9 atoms, 180 k-points, 1 k-point for the optics, 26 empty bands, spin-polarised): 75 s on 16 vCPUs (AMD EPYC).", "Together these used 74 vCPU-minutes."]}}